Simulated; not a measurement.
{"formula": "Na2Cr2TiTe6", "space_group": "C2/m", "property": "plasma frequency and Fermi velocity", "method": {"name": "r²SCAN+rVV10", "program": "The DFT code and BoltzTraP2 26.3.1", "known_error": "In our tests on 28 metals, its plasma frequencies missed the measured ones by 13% in the median and were mostly too high, most of all in the magnets Fe and FeSn, at 1.7 and 2.6 times the measured."}, "notes": ["BoltzTraP2 interpolated the bands from 1430 irreducible k-points. The sums over the Fermi surface are at 300 K, without spin–orbit coupling. The plasma frequency is Drude's, unscreened. All electrons are taken to have one mean free path λ, which isn't calculated. Correlations that make electrons heavier are left out.", "These are the figures of the magnetic order that is given, and can change much with that order.", "The remaining notes are on the crystal's structure and ground state.", "r²SCAN+rVV10 can give a metal moments that are too large, or that the real one lacks, and can choose the wrong order."], "caution": "Some of these results are doubtful; see the notes after them.", "values": {"plasma_frequency_eV": 0.54, "rms_fermi_velocity_1e5_m_per_s": 1.93, "resistivity_times_mean_free_path_1e-16_ohm_m2": 444, "lowest_plasma_frequency_eV": 0.08, "highest_plasma_frequency_eV": 0.67, "resistivity_times_mean_free_path_along_best_axis_1e-16_ohm_m2": 300, "resistivity_times_mean_free_path_along_worst_axis_1e-16_ohm_m2": null, "spin_polarisation_of_current_percent": 93}, "structure": {"cell": {"a": 6.862, "b": 11.856, "c": 7.83, "beta": 106.83}, "sites": [["Na", "4g", 0, 0.1646, 0], ["Cr", "4h", 0, 0.3317, 0.5], ["Ti", "2c", 0, 0, 0.5], ["Te", "4i", 0.2701, 0, 0.2925], ["Te", "8j", 0.239, 0.1675, 0.7082]], "relaxed_in": "r²SCAN+rVV10", "starting_structure": "a calculated one from the Alexandria database"}, "ground_state": {"method": "r²SCAN+rVV10", "program": "dft", "energy_above_hull_meV_per_atom": 34, "magnetic_order": "ferromagnetic", "kind_of_order_is_decided_in_this_method": false}, "notes_on_the_results": {"notes": ["The plasma frequency is 0.67 eV along b, 0.65 along a and 0.08 normal to the ab plane, with a root mean square of 0.54.", "The resistivity times λ is 300 × 10⁻¹⁶ Ω m² along a, 306 along b and 7000 normal to the ab plane, with a harmonic mean of 444. A product of over 999 isn't given as a value, since it is only rough, and the k-mesh's noise can make it far too low.", "The mean plasma frequency is 0.53 eV for the majority spin and 0.10 eV for the minority spin, which add in squares. In these sums the two spins have 0.08 and 0.00 states per eV and atom. With one relaxation time, the current's spin polarisation is 93%, in favour of the majority spin.", "A plasma frequency under 0.2 eV may be mostly the k-mesh's noise.", "In this method it has few carriers, whose number rests on a slight overlap of the bands, so these figures are only rough.", "The remaining notes are on the crystal's structure and ground state.", "The magnetic order is undecided, since the lowest states are too close to rank with confidence.", "The ground state's bands, in r²SCAN+rVV10, touch or overlap only slightly, and that functional can close a real gap.", "Spin–orbit coupling takes the ground state's density of states at the Fermi level from 0.11 to 0.16 per eV per atom."]}, "run_times": {"this_property": ["r²SCAN+rVV10 single point with band energies, 8 runs (11 atoms, 336 k-points, spin-polarised): from 35 s (bands at 77 k-points) to 2.2 min (bands at 715 k-points) on 16 vCPUs (Intel Xeon), summing to 11 min.", "BoltzTraP2, band interpolation and Boltzmann transport, 4 runs (11 atoms, 10 bands): from 5 s (582 irreducible k-points) to 18 s (1,430 irreducible k-points) on 4 vCPUs (AMD EPYC), summing to 36 s.", "Together these used 3.0 vCPU-hours."]}}